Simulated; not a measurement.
{"material": "Cr on InGaP₂(110)", "family": "semiconductors under one contact", "design": {"semiconductor": "InGaP2", "face": "(110)", "contact": "Cr"}, "name": "Cr on InGaP₂(110)", "semiconductor": "InGaP2", "semiconductor_face": "(110)", "contact": "Cr", "contact_structure": "bcc", "contact_space_group": "Im-3m", "spin": "none, so any magnetic order is left out", "terminating_element": null, "segregated_element": null, "method": "Periodic cells of alternating semiconductor and contact, each with two interfaces and its own orientation of the contact, which takes the strain. The learned potential PET-MAD chose each cell's endings and arrangement. Our DFT code then relaxed all but the semiconductor's middle in r²SCAN (PAW, 480 eV). A barrier joins r²SCAN's Fermi level to the bulk's HSE06 band edges through the electrostatic potential in that middle, with spin–orbit coupling in the valence edge. It and the interface energy are means of the cell's two interfaces. The interface energy is against the bulk semiconductor and the strained contact, whose strain energy is the learned potential's, at the chemical potentials given, which are in the middle of any range that is left free, and against the pure element for any added atoms. That with no reservoir has each cell at the potentials that favour it least, of those that the two crystals allow with the difference between the two mixed elements held as given. A relaxation has settled once its forces are under 0.12 eV/Å and the next step promises under 0.03 eV, or once they are under 0.35 eV/Å and two steps have gained under 0.03 eV.", "check_against_measurements": {"summary": "The calculated electron barriers were compared with 84 published values, for cleanly laid metals and a few silicides on 16 semiconductors, and their difference between two semiconductors under one contact was 0.42 eV off (root mean square), or 0.38 eV without two partly finished cases. Diamond, SiC, GaN and ZnO were then set aside, as their barriers had been 0.6 to 1.2 eV off in separate checks of changing the contact, and on the other eleven it was 0.30 eV off, against 0.58 eV for predicting none, with barriers that were 0.16 eV too low on average, and nearly 0.4 eV on ZnS, ZnTe and CdTe. The difference between two contacts on one III–V crystal was worse than predicting none, and so was that between two nitrides or other such compounds on Si or Ge. On Ge, counting a later comparison, six of the seven contacts that were calculated under 0.35 eV measure 0.49 to 0.60. The ordered alloys, InAs, GaSb, AlSb, AlP, BP, BAs, BeTe, CdSe, the polar faces of CdS, compound contacts on any of these but Si and Ge, hole barriers, interface energies and the effect of changing the face are unchecked.", "properties": {"electron barrier": {"bar": "missed, with an error in a change of 0.42 eV, against a bar of 0.40 and 1.50 for predicting no change, once two partly finished cases are counted", "least_change_taken_as_resolved": "0.45 eV"}}, "failed": {"a barrier's change between two contacts on one III–V crystal": "an error in a change of 0.22 eV, against a bar of 0.40 and 0.17 for predicting no change", "a barrier's change between two nitrides or other such compounds on Si or Ge": "an error in a change of 0.36 eV, against a bar of 0.40 and 0.26 for predicting no change"}}, "notes": ["every interface is clean and at 0 K; the search lets the outer 3 to 4 Å of each crystal mix, which for a reactive metal can take up most or all of the contact, as that may be only 11 Å thick", "the search is short and can miss the lowest arrangement, and the barriers have no image lowering or band bending", "the k-mesh is shifted to leave out the zone's centre, so states at a band's very edge aren't sampled; a negative barrier means that the Fermi level lies in the band, and its size is rough", "VASP supplied the band edges' small steps from the k-mesh to the true extrema, and the spin–orbit shift", "the two mixed elements' chemical potentials differ as the energies of formation of InP and GaP do, or as nearly as the contact allows", "InGaP₂ is an ordered crystal, which stands for the alloy with equal parts"], "caution": "Some of these results are doubtful; see the notes after them.", "electron_barrier_eV": 0.73, "hole_barrier_eV": 1.0, "hse06_band_gap_eV": 1.73, "interface_energy_J_per_m2": 1.29, "interface_energy_with_no_reservoir_J_per_m2": 1.41, "values_are": "means over the cells", "cells_without_a_result": 0, "barrier_standard_error_eV": 0.1, "barrier_standard_error_is": "from the 0.14 eV by which such a contact's cells usually scatter", "chemical_potentials_against_the_elements_eV": {"In": -0.35, "Ga": -0.64, "P": -0.35, "Cr": 0.0}, "cells": [{"contact_face": "(110)", "contact_strains_percent": [1.0, 0.0], "area_angstrom2": 45.7, "formula": "Cr55Ga14In15P30", "electron_barrier_eV": 0.7, "hole_barrier_eV": 1.03, "interface_energy_J_per_m2": 1.28, "k_mesh": [4, 4, 1], "largest_force_eV_per_angstrom": 0.055, "relaxation_settled": true, "thickest_mixed_layer_angstrom": 1.9, "contact_atoms": 55, "contact_atoms_over_3.6_angstrom_from_the_semiconductors": 32, "structure_from_the_learned_potential": {"lattice_angstrom": [[4.002, 5.714, 0.0], [-4.002, 5.714, 0.0], [1.407, -1.57, 42.704]], "species": ["Cr", "Cr", "Cr", "Cr", "Cr", "Cr", "Cr", "Cr", "Cr", "Cr", "Cr", "Cr", "Cr", "Cr", "Cr", "Ga", "P", "P", "P", "Cr", "Ga", "P", "In", "In", "P", "P", "P", "Ga", "Ga", "In", "In", "P", "P", "Ga", "P", "Ga", "P", "P", "In", "P", "In", "Ga", "P", "Ga", "P", "P", "In", "P", "In", "Ga", "P", "Ga", "P", "P", "In", "P", "In", "Ga", "P", "Ga", "P", "P", "P", "In", "In", "Ga", "P", "P", "Ga", "In", "In", "In", "P", "P", "Cr", "Cr", "Cr", "Cr", "Cr", "Cr", "Cr", "P", "Cr", "Cr", "Cr", "Cr", "Cr", "Cr", "Cr", "Cr", "Cr", "Cr", "Cr", "Cr", "Cr", "Cr", "Cr", "Cr", "Cr", "Cr", "Cr", "Cr", "Cr", "Cr", "Cr", "Cr", "Cr", "Cr", "Cr", "Cr", "Cr", "Cr", "Cr", "Cr"], "cartesian_positions_angstrom": [[0.343, 1.008, -18.184], [0.336, 9.513, -18.156], [0.32, 6.703, -18.153], [2.35, 5.266, -18.146], [0.323, 3.842, -18.147], [-1.676, 5.264, -18.14], [2.342, 8.11, -18.132], [-1.676, 8.14, -18.132], [2.284, 6.684, -16.236], [-1.625, 6.731, -16.201], [2.267, 3.889, -16.204], [-1.635, 3.833, -16.183], [0.376, 5.283, -16.142], [0.324, 2.373, -16.078], [0.361, 8.201, -16.076], [0.332, 10.981, -16.035], [-1.322, 5.387, -14.473], [-1.817, 8.172, -14.456], [2.414, 8.016, -14.425], [0.238, 3.881, -14.119], [2.35, 5.344, -14.026], [-0.087, 10.34, -12.122], [1.93, 8.762, -11.966], [-1.843, 8.508, -11.86], [0.13, 4.291, -11.806], [1.973, 7.079, -10.044], [-1.967, 6.912, -9.971], [-0.055, 11.449, -10.044], [0.061, 5.69, -9.928], [-1.978, 8.55, -8.008], [1.99, 8.591, -8.0], [-0.014, 10.148, -8.031], [0.024, 4.375, -7.963], [4.002, 5.714, -6.003], [-2.001, 7.021, -6.003], [0.0, 5.714, -6.003], [2.001, 7.021, -6.003], [0.0, 10.119, -4.002], [2.001, 2.857, -4.002], [0.0, 4.406, -4.002], [2.001, 8.57, -4.002], [4.002, 5.714, -2.001], [-2.001, 7.021, -2.001], [0.0, 5.714, -2.001], [2.001, 7.021, -2.001], [0.0, 10.119, 0.0], [2.001, 2.857, 0.0], [0.0, 4.406, 0.0], [2.001, 8.57, 0.0], [4.002, 5.714, 2.001], [-2.001, 7.021, 2.001], [0.0, 5.714, 2.001], [2.001, 7.021, 2.001], [0.0, 10.119, 4.002], [2.001, 2.857, 4.002], [0.0, 4.406, 4.002], [2.001, 8.57, 4.002], [4.002, 5.714, 6.003], [-2.001, 7.021, 6.003], [0.0, 5.714, 6.003], [2.001, 7.021, 6.003], [-0.025, 10.066, 7.928], [0.017, 4.443, 8.096], [2.029, 8.622, 7.959], [-2.036, 8.547, 8.014], [-0.036, 11.279, 9.925], [2.055, 7.027, 9.912], [-2.042, 6.928, 9.978], [0.063, 5.731, 10.171], [-0.239, 9.722, 12.119], [2.248, 7.905, 12.239], [-2.623, 7.85, 12.247], [0.968, 5.227, 12.66], [-1.579, 5.175, 12.761], [-0.25, 8.03, 14.424], [1.743, 3.74, 14.431], [-2.281, 3.714, 14.474], [-0.244, 2.191, 14.525], [1.701, 6.538, 14.531], [-2.243, 6.527, 14.583], [-0.248, 5.113, 14.607], [-0.273, 10.926, 14.724], [-0.256, 3.692, 16.492], [1.725, 7.98, 16.502], [-2.242, 7.985, 16.503], [1.755, 5.122, 16.508], [-0.267, 9.388, 16.503], [-2.273, 5.121, 16.515], [-0.256, 6.555, 16.524], [-0.266, 0.891, 16.574], [1.734, 6.554, 18.532], [-2.263, 3.694, 18.52], [-0.26, 10.836, 18.538], [-0.261, 5.125, 18.513], [-2.256, 6.553, 18.535], [-0.261, 2.268, 18.515], [-0.259, 7.981, 18.516], [1.742, 3.694, 18.52], [1.739, 7.982, 20.533], [-2.26, 5.122, 20.538], [-0.263, 0.838, 20.542], [-0.258, 6.551, 20.547], [-2.261, 7.982, 20.525], [-0.261, 3.696, 20.538], [-0.26, 9.409, 20.534], [1.739, 5.123, 20.528], [-2.26, 3.698, 22.555], [-2.262, 6.547, 22.559], [-0.256, 2.269, 22.54], [-0.267, 7.982, 22.546], [1.74, 3.697, 22.548], [-0.254, 5.123, 22.534], [-0.268, 10.836, 22.543], [1.741, 6.553, 22.572]]}, "structure_relaxed_in_r2scan": {"lattice_angstrom": [[4.002, 5.714, 0.0], [-4.002, 5.714, 0.0], [1.387, -1.62, 42.603]], "species": ["Cr", "Cr", "Cr", "Cr", "Cr", "Cr", "Cr", "Cr", "Cr", "Cr", "Cr", "Cr", "Cr", "Cr", "Cr", "Ga", "P", "P", "P", "Cr", "Ga", "P", "In", "In", "P", "P", "P", "Ga", "Ga", "In", "In", "P", "P", "Ga", "P", "Ga", "P", "P", "In", "P", "In", "Ga", "P", "Ga", "P", "P", "In", "P", "In", "Ga", "P", "Ga", "P", "P", "In", "P", "In", "Ga", "P", "Ga", "P", "P", "P", "In", "In", "Ga", "P", "P", "Ga", "In", "In", "In", "P", "P", "Cr", "Cr", "Cr", "Cr", "Cr", "Cr", "Cr", "P", "Cr", "Cr", "Cr", "Cr", "Cr", "Cr", "Cr", "Cr", "Cr", "Cr", "Cr", "Cr", "Cr", "Cr", "Cr", "Cr", "Cr", "Cr", "Cr", "Cr", "Cr", "Cr", "Cr", "Cr", "Cr", "Cr", "Cr", "Cr", "Cr", "Cr", "Cr", "Cr"], "cartesian_positions_angstrom": [[0.332, 1.033, -18.163], [0.337, 9.534, -18.114], [0.313, 6.735, -18.138], [2.346, 5.292, -18.11], [0.308, 3.866, -18.091], [-1.69, 5.291, -18.108], [2.325, 8.142, -18.103], [-1.692, 8.17, -18.109], [2.272, 6.718, -16.222], [-1.614, 6.733, -16.183], [2.285, 3.859, -16.215], [-1.635, 3.863, -16.137], [0.344, 5.327, -16.079], [0.326, 2.384, -16.016], [0.331, 8.254, -16.023], [0.318, 11.01, -16.023], [-1.367, 5.416, -14.419], [-1.81, 8.18, -14.428], [2.317, 8.038, -14.399], [0.258, 3.928, -14.101], [2.335, 5.349, -14.062], [-0.088, 10.368, -12.144], [1.916, 8.764, -11.946], [-1.822, 8.531, -11.838], [0.112, 4.265, -11.782], [1.965, 7.068, -10.038], [-1.961, 6.907, -9.97], [-0.053, 11.455, -10.048], [0.063, 5.673, -9.925], [-1.977, 8.544, -8.017], [1.99, 8.582, -8.008], [-0.012, 10.148, -8.033], [0.022, 4.374, -7.958], [4.002, 5.714, -6.003], [-2.001, 7.021, -6.003], [0.0, 5.714, -6.003], [2.001, 7.021, -6.003], [0.0, 10.119, -4.002], [2.001, 2.857, -4.002], [0.0, 4.406, -4.002], [2.001, 8.57, -4.002], [4.002, 5.714, -2.001], [-2.001, 7.021, -2.001], [0.0, 5.714, -2.001], [2.001, 7.021, -2.001], [0.0, 10.119, 0.0], [2.001, 2.857, 0.0], [0.0, 4.406, 0.0], [2.001, 8.57, 0.0], [4.002, 5.714, 2.001], [-2.001, 7.021, 2.001], [0.0, 5.714, 2.001], [2.001, 7.021, 2.001], [0.0, 10.119, 4.002], [2.001, 2.857, 4.002], [0.0, 4.406, 4.002], [2.001, 8.57, 4.002], [4.002, 5.714, 6.003], [-2.001, 7.021, 6.003], [0.0, 5.714, 6.003], [2.001, 7.021, 6.003], [-0.015, 10.075, 7.916], [0.035, 4.444, 8.068], [2.038, 8.629, 7.96], [-2.019, 8.54, 8.028], [-0.006, 11.296, 9.928], [2.086, 7.062, 9.924], [-1.999, 6.939, 10.009], [0.114, 5.754, 10.137], [-0.272, 9.691, 12.082], [2.195, 7.862, 12.282], [-2.619, 7.791, 12.29], [0.955, 5.178, 12.626], [-1.636, 5.114, 12.752], [-0.29, 8.034, 14.407], [1.719, 3.724, 14.423], [-2.337, 3.701, 14.493], [-0.274, 2.142, 14.496], [1.689, 6.476, 14.519], [-2.306, 6.467, 14.584], [-0.272, 5.076, 14.587], [-0.315, 10.877, 14.722], [-0.285, 3.658, 16.48], [1.694, 7.947, 16.471], [-2.274, 7.953, 16.472], [1.74, 5.088, 16.483], [-0.302, 9.335, 16.507], [-2.318, 5.086, 16.496], [-0.286, 6.531, 16.493], [-0.302, 0.863, 16.564], [1.696, 6.531, 18.503], [-2.283, 3.668, 18.494], [-0.286, 10.812, 18.512], [-0.291, 5.096, 18.465], [-2.28, 6.532, 18.5], [-0.291, 2.247, 18.484], [-0.288, 7.955, 18.485], [1.7, 3.668, 18.499], [1.713, 7.958, 20.484], [-2.288, 5.097, 20.491], [-0.294, 0.816, 20.498], [-0.289, 6.529, 20.505], [-2.288, 7.956, 20.477], [-0.288, 3.672, 20.506], [-0.294, 9.382, 20.49], [1.709, 5.096, 20.484], [-2.299, 3.679, 22.488], [-2.294, 6.524, 22.507], [-0.282, 2.246, 22.49], [-0.298, 7.955, 22.491], [1.715, 3.676, 22.511], [-0.281, 5.097, 22.469], [-0.297, 10.812, 22.478], [1.712, 6.529, 22.52]]}}, {"contact_face": "(110)", "contact_strains_percent": [1.0, 0.0], "area_angstrom2": 68.6, "formula": "Cr84Ga20In18P42", "electron_barrier_eV": 0.76, "hole_barrier_eV": 0.97, "interface_energy_J_per_m2": 1.31, "rough_electron_barriers_at_the_semiconductors_upper_and_lower_faces_from_the_field_in_its_middle_eV": [0.96, 0.57], "k_mesh": [4, 4, 1], "largest_force_eV_per_angstrom": 0.046, "relaxation_settled": true, "thickest_mixed_layer_angstrom": 2.0, "contact_atoms": 84, "contact_atoms_over_3.6_angstrom_from_the_semiconductors": 51, "structure_from_the_learned_potential": {"lattice_angstrom": [[4.002, 5.714, 0.0], [-8.004, 5.714, 0.0], [-0.781, -1.527, 40.239]], "species": ["Cr", "Cr", "Cr", "Cr", "Cr", "Cr", "Cr", "Cr", "Cr", "Cr", "Cr", "Cr", "P", "Cr", "Cr", "Cr", "Cr", "Cr", "Cr", "Cr", "Cr", "Cr", "Cr", "Cr", "P", "P", "P", "P", "Ga", "Ga", "Ga", "In", "In", "In", "P", "P", "P", "Ga", "P", "Ga", "P", "Ga", "P", "P", "In", "P", "In", "P", "In", "Ga", "P", "Ga", "P", "Ga", "P", "P", "In", "P", "In", "P", "In", "Ga", "P", "Ga", "P", "Ga", "P", "P", "In", "P", "In", "P", "In", "Ga", "P", "Ga", "P", "Ga", "P", "P", "P", "P", "In", "In", "In", "Ga", "Ga", "Ga", "P", "P", "P", "P", "P", "In", "In", "P", "In", "Ga", "Ga", "Cr", "P", "Cr", "P", "P", "Cr", "Cr", "Cr", "Cr", "Cr", "Cr", "Cr", "Cr", "Cr", "Cr", "P", "Cr", "Cr", "Cr", "Cr", "Cr", "Cr", "Cr", "Cr", "Cr", "Cr", "Cr", "Cr", "Cr", "Cr", "Cr", "Cr", "Cr", "Cr", "Cr", "Cr", "Cr", "Cr", "Cr", "Cr", "Cr", "Cr", "Cr", "Cr", "Cr", "Cr", "Cr", "Cr", "Cr", "Cr", "Cr", "Cr", "Cr", "Cr", "Cr", "Cr", "Cr", "Cr", "Cr", "Cr", "Cr", "Cr", "Cr", "Cr", "Cr"], "cartesian_positions_angstrom": [[-0.555, 8.247, -14.246], [1.421, 6.8, -14.23], [-3.253, 7.28, -14.193], [0.132, 2.069, -14.21], [-1.874, 3.508, -14.192], [0.786, 4.452, -14.182], [-2.564, 9.666, -14.162], [3.448, 5.387, -14.157], [-1.23, 5.858, -14.164], [-5.917, 6.337, -14.122], [-5.224, 8.71, -14.106], [-3.908, 4.93, -14.102], [-1.235, 1.53, -12.366], [-1.876, 7.751, -12.299], [-3.142, 3.017, -12.247], [-7.294, 5.824, -12.215], [-0.549, 3.961, -12.231], [-3.94, 9.163, -12.174], [0.193, 6.413, -12.192], [-4.666, 6.776, -12.084], [1.348, 2.59, -12.123], [2.11, 4.894, -12.121], [-5.223, 4.353, -12.158], [-2.537, 5.455, -12.107], [-0.494, 8.077, -10.554], [-3.172, 7.569, -10.491], [-1.922, 3.81, -10.465], [-6.302, 6.818, -10.333], [0.587, 4.861, -10.159], [-4.292, 10.66, -10.083], [-4.031, 5.277, -10.004], [-6.041, 8.331, -8.132], [-2.022, 8.401, -8.156], [-2.015, 2.972, -7.974], [-4.06, 9.964, -7.897], [0.105, 4.349, -7.909], [-4.116, 4.385, -7.859], [-4.002, 5.714, -6.003], [-2.001, 7.021, -6.003], [4.002, 5.714, -6.003], [-6.003, 7.021, -6.003], [0.0, 5.714, -6.003], [2.001, 7.021, -6.003], [-4.002, 4.406, -4.002], [-2.001, 8.57, -4.002], [-4.002, 10.119, -4.002], [2.001, 2.857, -4.002], [0.0, 4.406, -4.002], [-2.001, 2.857, -4.002], [-4.002, 5.714, -2.001], [-2.001, 7.021, -2.001], [4.002, 5.714, -2.001], [-6.003, 7.021, -2.001], [0.0, 5.714, -2.001], [2.001, 7.021, -2.001], [-4.002, 4.406, 0.0], [-2.001, 8.57, 0.0], [-4.002, 10.119, 0.0], [2.001, 2.857, 0.0], [0.0, 4.406, 0.0], [-2.001, 2.857, 0.0], [-4.002, 5.714, 2.001], [-2.001, 7.021, 2.001], [4.002, 5.714, 2.001], [-6.003, 7.021, 2.001], [0.0, 5.714, 2.001], [2.001, 7.021, 2.001], [-4.002, 4.406, 4.002], [-2.001, 8.57, 4.002], [-4.002, 10.119, 4.002], [2.001, 2.857, 4.002], [0.0, 4.406, 4.002], [-2.001, 2.857, 4.002], [-4.002, 5.714, 6.003], [-2.001, 7.021, 6.003], [4.002, 5.714, 6.003], [-6.003, 7.021, 6.003], [0.0, 5.714, 6.003], [2.001, 7.021, 6.003], [0.004, 4.419, 7.985], [-4.032, 10.101, 7.989], [-3.995, 4.402, 8.004], [-2.006, 8.581, 8.005], [-1.989, 2.857, 8.018], [-6.028, 8.551, 8.016], [0.002, 5.762, 9.949], [-4.058, 11.39, 9.986], [-3.979, 5.686, 10.026], [-6.032, 6.915, 9.968], [-2.004, 7.049, 10.006], [2.004, 7.054, 10.066], [-4.004, 9.95, 11.905], [0.057, 4.516, 11.931], [-6.08, 8.433, 11.967], [-2.019, 2.988, 12.049], [-4.032, 4.552, 12.125], [-1.914, 8.49, 12.145], [-1.504, 6.514, 13.89], [3.306, 4.897, 14.015], [0.639, 5.203, 14.136], [-5.726, 7.01, 14.224], [-3.934, 5.622, 14.262], [1.254, 7.474, 14.322], [-0.084, 3.044, 14.46], [-7.291, 6.763, 15.957], [-0.734, 4.829, 15.96], [-5.334, 5.279, 15.955], [-3.465, 3.753, 15.976], [2.007, 5.782, 15.978], [1.501, 3.391, 16.04], [-4.526, 7.781, 16.062], [-2.716, 6.238, 16.091], [-0.111, 7.161, 16.129], [-1.411, 2.43, 16.127], [-2.041, 8.644, 16.143], [-3.907, 10.101, 16.24], [-5.994, 7.191, 17.993], [0.664, 5.276, 18.014], [0.009, 2.93, 18.01], [-5.326, 9.618, 18.022], [-4.012, 5.756, 18.01], [-2.662, 10.555, 18.055], [-2.022, 4.335, 18.02], [-1.351, 6.713, 18.035], [1.321, 7.653, 18.044], [3.324, 6.288, 18.052], [-0.667, 9.124, 18.052], [-3.329, 8.135, 18.121], [1.999, 5.773, 20.044], [1.33, 3.388, 20.036], [-7.344, 6.734, 20.032], [-0.006, 7.191, 20.046], [-0.676, 4.816, 20.039], [-1.342, 2.445, 20.052], [-2.008, 8.627, 20.057], [-2.668, 6.233, 20.063], [-3.342, 3.867, 20.03], [-4.008, 10.071, 20.054], [-4.675, 7.678, 20.036], [-5.344, 5.306, 20.052], [0.662, 5.29, 22.054], [-0.004, 2.909, 22.054], [3.327, 6.248, 22.059], [-1.341, 6.722, 22.053], [-2.01, 4.341, 22.056], [1.325, 7.679, 22.047], [-3.343, 8.151, 22.058], [-4.013, 5.771, 22.045], [-0.678, 9.108, 22.055], [-5.342, 9.575, 22.05], [-6.01, 7.199, 22.059], [-2.677, 10.54, 22.056], [-0.673, 4.81, 24.048], [-1.344, 2.444, 24.058], [1.993, 5.766, 24.043], [-2.678, 6.243, 24.067], [-3.344, 3.863, 24.059], [-0.015, 7.213, 24.055], [-4.682, 7.678, 24.069], [-5.345, 5.29, 24.08], [-2.016, 8.642, 24.063], [1.33, 3.371, 24.066], [-7.347, 6.714, 24.075], [-4.009, 10.045, 24.065]]}, "structure_relaxed_in_r2scan": {"lattice_angstrom": [[4.002, 5.714, 0.0], [-8.004, 5.714, 0.0], [-0.781, -1.49, 40.169]], "species": ["Cr", "Cr", "Cr", "Cr", "Cr", "Cr", "Cr", "Cr", "Cr", "Cr", "Cr", "Cr", "P", "Cr", "Cr", "Cr", "Cr", "Cr", "Cr", "Cr", "Cr", "Cr", "Cr", "Cr", "P", "P", "P", "P", "Ga", "Ga", "Ga", "In", "In", "In", "P", "P", "P", "Ga", "P", "Ga", "P", "Ga", "P", "P", "In", "P", "In", "P", "In", "Ga", "P", "Ga", "P", "Ga", "P", "P", "In", "P", "In", "P", "In", "Ga", "P", "Ga", "P", "Ga", "P", "P", "In", "P", "In", "P", "In", "Ga", "P", "Ga", "P", "Ga", "P", "P", "P", "P", "In", "In", "In", "Ga", "Ga", "Ga", "P", "P", "P", "P", "P", "In", "In", "P", "In", "Ga", "Ga", "Cr", "P", "Cr", "P", "P", "Cr", "Cr", "Cr", "Cr", "Cr", "Cr", "Cr", "Cr", "Cr", "Cr", "P", "Cr", "Cr", "Cr", "Cr", "Cr", "Cr", "Cr", "Cr", "Cr", "Cr", "Cr", "Cr", "Cr", "Cr", "Cr", "Cr", "Cr", "Cr", "Cr", "Cr", "Cr", "Cr", "Cr", "Cr", "Cr", "Cr", "Cr", "Cr", "Cr", "Cr", "Cr", "Cr", "Cr", "Cr", "Cr", "Cr", "Cr", "Cr", "Cr", "Cr", "Cr", "Cr", "Cr", "Cr", "Cr", "Cr", "Cr", "Cr", "Cr"], "cartesian_positions_angstrom": [[-0.58, 8.21, -14.214], [1.397, 6.78, -14.217], [-3.266, 7.238, -14.184], [0.126, 2.046, -14.197], [-1.894, 3.449, -14.163], [0.778, 4.41, -14.173], [-2.579, 9.635, -14.134], [3.421, 5.372, -14.135], [-1.244, 5.826, -14.158], [-5.926, 6.299, -14.125], [-5.243, 8.673, -14.124], [-3.936, 4.881, -14.073], [-1.243, 1.506, -12.353], [-1.9, 7.71, -12.278], [-3.215, 2.962, -12.213], [-7.279, 5.842, -12.196], [-0.602, 3.897, -12.229], [-3.915, 9.13, -12.178], [0.184, 6.356, -12.184], [-4.628, 6.79, -12.081], [1.355, 2.526, -12.126], [2.102, 4.891, -12.141], [-5.265, 4.339, -12.133], [-2.578, 5.397, -12.119], [-0.503, 7.867, -10.495], [-3.209, 7.683, -10.455], [-1.947, 3.779, -10.456], [-6.265, 6.802, -10.32], [0.631, 4.768, -10.192], [-4.352, 10.578, -10.133], [-3.994, 5.314, -10.014], [-6.006, 8.326, -8.124], [-2.025, 8.438, -8.117], [-2.0, 3.007, -7.936], [-4.056, 9.99, -7.909], [0.139, 4.35, -7.92], [-4.111, 4.404, -7.87], [-4.002, 5.714, -6.003], [-2.001, 7.021, -6.003], [4.002, 5.714, -6.003], [-6.003, 7.021, -6.003], [0.0, 5.714, -6.003], [2.001, 7.021, -6.003], [-4.002, 4.406, -4.002], [-2.001, 8.57, -4.002], [-4.002, 10.119, -4.002], [2.001, 2.857, -4.002], [0.0, 4.406, -4.002], [-2.001, 2.857, -4.002], [-4.002, 5.714, -2.001], [-2.001, 7.021, -2.001], [4.002, 5.714, -2.001], [-6.003, 7.021, -2.001], [0.0, 5.714, -2.001], [2.001, 7.021, -2.001], [-4.002, 4.406, 0.0], [-2.001, 8.57, 0.0], [-4.002, 10.119, 0.0], [2.001, 2.857, 0.0], [0.0, 4.406, 0.0], [-2.001, 2.857, 0.0], [-4.002, 5.714, 2.001], [-2.001, 7.021, 2.001], [4.002, 5.714, 2.001], [-6.003, 7.021, 2.001], [0.0, 5.714, 2.001], [2.001, 7.021, 2.001], [-4.002, 4.406, 4.002], [-2.001, 8.57, 4.002], [-4.002, 10.119, 4.002], [2.001, 2.857, 4.002], [0.0, 4.406, 4.002], [-2.001, 2.857, 4.002], [-4.002, 5.714, 6.003], [-2.001, 7.021, 6.003], [4.002, 5.714, 6.003], [-6.003, 7.021, 6.003], [0.0, 5.714, 6.003], [2.001, 7.021, 6.003], [0.019, 4.414, 7.98], [-4.007, 10.105, 7.989], [-3.982, 4.408, 8.013], [-1.989, 8.579, 8.009], [-1.979, 2.858, 8.016], [-6.006, 8.552, 8.025], [0.012, 5.761, 9.94], [-4.015, 11.383, 9.994], [-3.953, 5.701, 10.036], [-6.003, 6.941, 9.997], [-1.984, 7.062, 10.01], [2.029, 7.028, 10.034], [-3.964, 9.995, 11.954], [0.048, 4.485, 11.908], [-6.018, 8.468, 11.996], [-2.008, 2.95, 11.982], [-3.988, 4.524, 12.129], [-1.885, 8.474, 12.172], [-1.48, 6.548, 13.949], [3.352, 5.168, 13.991], [0.623, 5.146, 14.133], [-5.73, 6.94, 14.197], [-3.887, 5.612, 14.275], [1.285, 7.491, 14.309], [-0.098, 2.976, 14.447], [-7.311, 6.752, 15.934], [-0.751, 4.797, 15.927], [-5.345, 5.269, 15.971], [-3.473, 3.772, 15.992], [2.001, 5.794, 15.996], [1.428, 3.412, 16.056], [-4.555, 7.764, 16.034], [-2.712, 6.255, 16.118], [-0.096, 7.177, 16.12], [-1.436, 2.462, 16.14], [-2.041, 8.646, 16.156], [-3.958, 10.081, 16.226], [-6.021, 7.195, 17.984], [0.648, 5.286, 18.006], [-0.009, 2.931, 18.016], [-5.352, 9.607, 18.034], [-4.044, 5.76, 18.007], [-2.697, 10.528, 18.044], [-2.056, 4.341, 18.05], [-1.372, 6.722, 18.044], [1.298, 7.654, 18.053], [3.3, 6.284, 18.05], [-0.684, 9.119, 18.053], [-3.365, 8.138, 18.118], [1.976, 5.77, 20.017], [1.314, 3.385, 20.015], [-7.363, 6.723, 20.009], [-0.033, 7.192, 20.028], [-0.701, 4.82, 20.015], [-1.366, 2.445, 20.036], [-2.031, 8.626, 20.061], [-2.704, 6.239, 20.06], [-3.364, 3.871, 20.016], [-4.028, 10.068, 20.051], [-4.701, 7.672, 20.022], [-5.365, 5.305, 20.04], [0.64, 5.294, 22.02], [-0.023, 2.912, 22.019], [3.312, 6.249, 22.027], [-1.359, 6.72, 22.034], [-2.029, 4.345, 22.029], [1.311, 7.679, 22.006], [-3.362, 8.153, 22.036], [-4.035, 5.77, 22.02], [-0.695, 9.106, 22.028], [-5.362, 9.575, 22.017], [-6.029, 7.196, 22.029], [-2.698, 10.542, 22.03], [-0.69, 4.808, 24.009], [-1.354, 2.447, 24.004], [1.977, 5.768, 23.996], [-2.698, 6.249, 24.032], [-3.354, 3.857, 24.026], [-0.032, 7.216, 24.015], [-4.702, 7.684, 24.039], [-5.362, 5.285, 24.048], [-2.032, 8.636, 24.029], [1.309, 3.378, 24.017], [-7.358, 6.724, 24.026], [-4.028, 10.051, 24.024]]}}], "notes_on_the_results": {"notes": ["in cell 2 the two interfaces together are rich in the semiconductor's anions, as the search could choose among a face's endings and add atoms; a real contact with fewer to draw on could have another barrier", "in all of its cells the two crystals have mixed, so the interface isn't abrupt: the barrier there is that of the mixed layer found, and not of the contact's own crystal and face, and the interface energy includes the heat of that reaction, as far as this thin cell and short search let it go", "the search could add or remove atoms at the chemical potentials given, as if from a reservoir, and the interface energy includes what that gained; had the two crystals been their only source, with pure elements left over or the alloy's proportions shifted, the same cells would give 1.41 J/m², or less if those elements reacted in turn"]}, "run_times": ["structure search with the learned potential PET-MAD, 4 runs (102 to 164 atoms): 619 to 860 s each on 16 vCPUs (AMD EPYC).", "r²SCAN relaxation in our DFT code, 2 runs (114 to 164 atoms): 125 to 294 s each on 16 vCPUs (AMD EPYC, Intel Xeon).", "r²SCAN single point in our DFT code (114 atoms): 383 s on 16 vCPUs (AMD EPYC).", "r²SCAN single point in our DFT code (164 atoms): 235 s on 60 vCPUs (AMD EPYC)."]}